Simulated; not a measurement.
{"formula": "DyCrO4", "space_group": "I4_122", "property": "magnetic ordering temperature, exchange couplings and magnons", "method": {"name": "r²SCAN+U (U = 1 eV on Cr) fit to collinear orders' energies, with a classical Monte Carlo", "program": "Our DFT code and UppASD 6.0.2", "known_error": "On oxides and fluorides with a U it was mostly too low, and came within a quarter of the measured ordering temperature for 7 of 9 in our first test but only 1 of 11 in a second, where it gave 0.1 to 2 times the measured one, and it was far too high for a ferromagnetic iodide."}, "notes": ["The couplings are from the energies of collinear orders, with the relaxed crystal held. 13 runs were made, in cells of up to 24 atoms. The k-meshes have 54 to 125 points.", "The Curie–Weiss temperature is much rougher than an ordering temperature, and can have the wrong sign where couplings compete.", "A coupling's neighbours are the number of such pairs that an atom of its first site has, on average.", "With the same couplings, quantum spins S would have mean-field and Curie–Weiss temperatures (S + 1)/S times as large as these classical ones.", "With a U the couplings and magnons may still be too strong. Classical spins order too low, which can hide that in the temperature.", "The remaining notes are on the crystal's structure and ground state.", "Dy is calculated as trivalent, with its 4f electrons held in the core, so their moment and levels are left out. Its PAW file is pslibrary's, regenerated with an added f projector that was set by agreement with VASP.", "r²SCAN+U can choose the wrong magnetic order, or give one to a crystal that really has none.", "With a U, an order of the d orbitals can distort a crystal far more than it really does."], "values": {"curie_temperature_without_4f_moments_K": 43, "mean_field_temperature_without_4f_moments_K": 60, "curie_weiss_temperature_without_4f_moments_K": 60, "model_keeps_the_order": true, "magnon_bandwidth_meV": 60, "spin_wave_stiffness_meV_Å2": 93, "exchange_stiffness_pJ_per_m": 0.47, "mean_spins_with_what_they_induce_μB": {"Cr": 1.0}, "chief_couplings": [{"pair": "Cr–Cr", "distance_Å": 3.88, "neighbours": 4, "J_meV": 3.25}, {"pair": "Cr–Cr", "distance_Å": 5.87, "neighbours": 4, "J_meV": 0.51}, {"pair": "Cr–Cr", "distance_Å": 5.91, "neighbours": 4, "J_meV": 0.19}, {"pair": "Cr–Cr", "distance_Å": 5.91, "neighbours": 4, "J_meV": 0.07}, {"pair": "Cr–Cr", "distance_Å": 6.23, "neighbours": 2, "J_meV": -0.22}]}, "structure": {"cell": {"a": 7.106, "c": 6.232}, "sites": [["Dy", "4a", 0, 0, 0], ["Cr", "4b", 0, 0, 0.5], ["O", "16g", 0.005, 0.6829, 0.9243]], "relaxed_in": "r²SCAN+U (U = 1 eV on Cr)", "starting_structure": "a measured one from the Crystallography Open Database"}, "ground_state": {"method": "r²SCAN+U", "program": "our DFT code", "energy_above_hull_meV_per_atom": 0, "magnetic_order_without_4f_moments": "ferromagnetic"}, "notes_on_the_results": {"notes": ["They are fitted to E = −Σ J e·e over pairs of unit vectors, so a positive J favours parallel spins. There are 6 couplings, out to 7.1 Å, which take in those of longer bonds. Of the couplings, 1 is too small to tell from none, and taken as none. The fit misses the energies by 0.05 meV per spin, where those energies span 15 meV per spin. The 4f spins of Dy are left out, since those electrons are held in the core. So these results are for the other spins alone. In the real crystal the 4f spins couple to those, which can change the order, its temperature and its magnons, most where the other spins' own couplings are weak.", "All of one atom's couplings add up to: Cr +15.6 meV.", "In the model this order is stable against every small turn, so no spiral, canting or other order lies lower.", "The magnons are from linear spin-wave theory without anisotropy. Their stiffness is the geometric mean of three principal values that run from 69 to 110 meV Å².", "The remaining notes are on the crystal's structure and ground state.", "The crystal's structure is within 0.1 Å of space group I4_1/amd.", "The crystal's relaxation began in space group I4_1/amd with 12 atoms in the primitive cell, and didn't keep that symmetry.", "In our tests on oxides of tetravalent or pentavalent Cr, so narrow a gap in r²SCAN with a U was typically a quarter of HSE06's. So it may be several times too narrow, though the only one that we could set against measurement was too wide."]}, "run_times": {"this_property": ["Our DFT code, r²SCAN+U single point, 5 runs (spin-polarised): from 15 s (12 atoms, 5×5×5 k-mesh) to 49 s (24 atoms, 54 k-points) on 4 vCPUs (AMD EPYC), summing to 2.8 min.", "Our DFT code, r²SCAN+U single point, 8 runs (24 atoms, spin-polarised): from 16 s (75 k-points) to 44 s (63 k-points) on 16 vCPUs (AMD EPYC), summing to 3.1 min.", "UppASD, classical Heisenberg Monte Carlo temperature scan with the model's ground state and spin waves (2 spins and 18 couplings per cell, supercells of some thousands of spins): 18 s on 16 vCPUs (Intel Xeon).", "Together these used 66 vCPU-minutes."]}}